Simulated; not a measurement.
{"material": "amorphous SiO₂/largely crystalline HfO₂ with an oxide layer of 75% Gd and 25% Ba", "family": "dipole layers between amorphous silica and largely crystalline hafnia", "design": {"dopant": "Ba", "codopant": "Gd", "share": 75}, "added_cations_1e14_per_cm2": {"Ba": 1.81, "Gd": 5.44}, "method": "Learned potentials made this structure. NEP89 quenched the two films, and PET-MAD relaxed them, and then, with every mass set to 25 u, melted the middle of the stack at 5000 K, held it at 3200 K for 4.5 ps, cooled it to 1400 K in 9 ps and then to 100 K, and relaxed it. r²SCAN in VASP at 420 eV (PAW, Γ point, dipole correction) then relaxed it for up to 12 steps, towards 0.12 eV/Å. Atoms tagged 0 stayed where the potentials put them, and those tagged 2 moved as one body. A threshold shift is the vacuum step of a blank, which is the same stack with a layer of HfO₂, less this stack's. The learned potential is poor for open 4f shells, so it melted Y in place of Gd, and only the DFT relaxation tells the two apart. There Gd is trivalent, with its 4f electrons held in the core, so their levels are left out of the gap. Our DFT code has no PAW file of Eu, Gd or Yb with 4f in the core, so VASP calculated these cells. The undoped ones are our DFT code's.", "check_against_measurements": "This method missed its check: for six elements, differences between mean shifts were 0.32 V off, where 0.25 was allowed and predicting no change gives 0.44. That supports a large change's direction, and not its size. The other quantities are unchecked. No measured shift was compared for Ba. Measured with Gd alone, in other stacks: about −0.35 V from a cap of unknown dose, though +0.11 V without the gate's silicon overlayer (Caraveo-Frescas et al., Applied Physics Letters, 2012).", "limits": "There is no silicon channel, gate metal or fixed charge, and the layer was put at the interface by hand. The potentials have no explicit long-range electrostatics. PET-MAD's energies favour large dipoles more than r²SCAN's do, so it probably exaggerates differences between layers. The slab's free faces can set its gap. The melt's height is fixed by an assumed volume for each oxide, which the added thickness mostly repeats.", "note": "This is one small glass. Its step scatters from glass to glass by 0.6 to 1.2 V, depending on the layer, so only the mean of many is a prediction. A state's shares are of its weight inside VASP's PAW spheres, and another division would give other shares.", "zero_of_the_shifts": "The blank only adds HfO₂ to HfO₂, which should shift nothing, yet its vacuum step lies 0.26 ± 0.05 V from that of the stack with no layer, for an unknown cause. So the zero of these shifts is unsure by about that much, and those from the blank were mostly more negative than the measured ones.", "threshold_shift_of_all_cells_V": {"mean": -0.857, "standard_error": 0.074, "cells": 128, "mean_from_the_stack_with_no_layer": -0.592}, "r2SCAN": {"vacuum_step_hafnia_less_silica_eV": -1.052, "slab_gap_eV": 4.106, "highest_filled_state_shares": {"Si": 0.0, "O": 0.89, "Hf": 0.08, "Gd": 0.03, "Ba": 0.0}, "lowest_empty_state_shares": {"Si": 0.03, "O": 0.2, "Hf": 0.71, "Gd": 0.06, "Ba": 0.01}, "threshold_shift_V": -0.321, "largest_force_left_eV_per_angstrom": 0.216, "dopants": {"Ba": {"effective_coordination_number": 4.33, "oxygen_bond_angstrom": 2.754, "share_of_its_oxygens_on_Si": 0.45, "share_of_its_oxygens_on_Hf": 0.55}, "Gd": {"effective_coordination_number": 5.43, "oxygen_bond_angstrom": 2.297, "share_of_its_oxygens_on_Si": 0.27, "share_of_its_oxygens_on_Hf": 0.73}}, "Si_O_Si_bridges": 43, "oxygens_on_one_Si": 9, "O_O_bonds": 0}, "structure_from_the_learned_potentials": {"cell_angstrom": [10.5, 10.5, 29.0], "elements": "Si Si Si O Si O Si O O O O Si Si Si Si O O Si O Si Si O O Si O Si O O Si O O Si O Si O Si Si O Si Si Si O O O O O O O O Si O O O O Si O O O O O O O O O O O O O O O O O O Hf Hf O O O O O O O O O Hf O O O O O O O O Hf O O O Hf O Hf O O Hf O Hf Hf Hf O O O Hf O O Hf Hf O O Hf O O Hf Hf O O O Hf Hf O O Hf Hf O Hf O O O O Hf Hf O O Hf O O O O Gd O O O Gd Gd O O O O Gd O O Gd Ba Ba Gd", "tags": "1011110001110111010111011010011010000100011100000101010010010000010101112111121121112221222121112212112211222222221122221121211112112121121212211111111111111111111", "positions_angstrom": [[3.778, 5.564, 10.917], [4.583, 10.281, 6.027], [5.766, 8.068, 10.814], [10.138, 10.47, 11.791], [5.835, 8.296, 14.918], [8.312, 4.204, 9.999], [7.96, 3.932, 8.413], [3.571, 0.845, 5.27], [2.392, 4.998, 7.532], [1.337, 2.893, 12.834], [5.899, 7.221, 9.442], [4.477, 6.355, 13.104], [2.43, 1.911, 5.786], [3.578, 0.012, 10.961], [4.157, 2.881, 10.396], [2.899, 0.525, 9.587], [4.439, 0.126, 7.63], [1.118, 3.28, 11.313], [9.932, 1.533, 7.286], [9.195, 5.168, 10.995], [9.536, 1.344, 11.104], [2.292, 9.84, 11.744], [4.771, 2.489, 8.808], [0.708, 9.291, 11.521], [4.932, 6.768, 11.542], [3.667, 1.329, 8.432], [3.127, 6.297, 9.667], [2.744, 3.464, 5.358], [8.448, 7.494, 6.584], [4.927, 8.599, 16.24], [4.728, 9.354, 10.797], [3.612, 7.319, 6.314], [0.234, 4.645, 11.114], [7.721, 10.218, 5.846], [0.664, 5.128, 5.666], [2.115, 6.365, 8.363], [6.062, 6.389, 8.053], [8.718, 2.14, 12.197], [2.249, 4.91, 5.907], [8.604, 1.15, 8.139], [9.87, 1.815, 5.682], [4.847, 4.325, 10.748], [0.4, 8.705, 10.007], [9.15, 6.736, 10.391], [9.361, 3.34, 5.344], [0.924, 1.578, 5.217], [7.606, 2.42, 7.954], [9.434, 7.773, 7.862], [8.337, 8.736, 5.544], [10.106, 7.474, 9.295], [4.711, 6.505, 7.193], [2.952, 0.509, 15.007], [7.852, 10.403, 7.458], [6.439, 9.749, 14.514], [9.651, 4.77, 6.088], [9.295, 4.494, 7.661], [0.664, 6.322, 8.95], [6.132, 10.405, 5.501], [3.072, 6.178, 5.258], [7.048, 8.324, 11.689], [4.128, 8.732, 5.728], [7.008, 7.414, 7.278], [8.808, 6.131, 5.754], [6.715, 4.896, 8.042], [2.352, 7.602, 7.324], [7.037, 7.196, 14.762], [8.712, 0.802, 5.102], [3.09, 5.725, 12.415], [2.51, 1.845, 7.414], [8.794, 0.865, 9.709], [4.529, 7.722, 13.942], [0.36, 2.114, 10.498], [8.637, 1.617, 23.824], [3.051, 6.819, 19.724], [8.518, 10.324, 19.824], [5.602, 2.371, 14.77], [10.336, 1.293, 15.834], [8.607, 3.368, 21.87], [1.889, 10.113, 18.017], [7.37, 8.779, 17.112], [0.952, 8.603, 23.898], [7.082, 6.502, 18.424], [6.838, 3.697, 19.02], [1.91, 5.133, 19.805], [4.761, 5.105, 22.354], [8.64, 8.609, 23.834], [8.604, 10.356, 21.878], [1.728, 7.079, 18.009], [5.881, 3.358, 22.058], [3.391, 1.61, 23.836], [8.61, 6.867, 21.868], [4.551, 1.596, 20.222], [0.637, 6.861, 22.068], [2.965, 3.374, 19.596], [4.535, 8.634, 20.133], [9.484, 5.457, 16.084], [3.392, 8.6, 23.824], [7.351, 6.858, 23.45], [4.45, 3.288, 18.079], [10.017, 5.113, 22.355], [6.838, 1.173, 16.982], [4.461, 6.864, 18.242], [7.345, 3.363, 23.45], [3.358, 6.839, 21.876], [8.46, 7.03, 19.775], [3.223, 10.374, 19.701], [10.017, 8.608, 22.367], [3.351, 10.362, 21.879], [3.352, 3.349, 21.87], [3.39, 5.096, 23.83], [10.017, 1.611, 22.362], [0.95, 1.611, 23.892], [0.947, 5.111, 23.888], [7.348, 10.36, 23.458], [5.686, 8.522, 18.273], [7.228, 8.764, 19.762], [0.629, 3.361, 22.072], [2.102, 10.356, 23.467], [6.201, 8.606, 23.882], [0.63, 10.358, 22.084], [8.607, 3.211, 19.765], [5.572, 5.114, 18.349], [6.196, 5.109, 23.879], [9.82, 1.533, 20.222], [8.637, 5.117, 23.821], [8.424, 7.074, 16.386], [5.834, 1.83, 18.611], [4.771, 10.464, 18.198], [7.329, 1.402, 19.847], [2.1, 6.852, 23.461], [0.677, 8.644, 18.648], [1.998, 8.616, 20.132], [4.76, 1.61, 22.36], [9.801, 8.614, 20.275], [6.198, 1.616, 23.883], [2.07, 1.558, 19.814], [4.473, 5.092, 20.167], [4.768, 8.604, 22.357], [4.73, 4.012, 15.214], [5.876, 10.36, 22.073], [9.628, 7.227, 18.139], [2.101, 3.357, 23.459], [5.883, 6.855, 22.059], [9.398, 5.165, 20.086], [5.925, 4.979, 16.427], [9.626, 10.176, 18.129], [0.392, 5.086, 17.929], [2.83, 3.888, 15.343], [0.371, 8.199, 12.657], [9.424, 8.422, 15.275], [5.016, 0.49, 15.688], [8.525, 10.41, 16.121], [9.602, 3.251, 18.118], [2.604, 3.499, 10.519], [5.312, 5.152, 13.676], [1.762, 3.356, 17.925], [8.666, 7.655, 12.967], [8.608, 5.482, 12.476], [4.266, 1.514, 11.358], [1.644, 2.199, 14.807], [8.195, 3.517, 14.201], [1.837, 8.79, 14.964], [0.549, 1.552, 18.116]]}, "structure_after_r2SCAN": {"cell_angstrom": [10.5, 10.5, 29.0], "elements": "Si Si Si O Si O Si O O O O Si Si Si Si O O Si O Si Si O O Si O Si O O Si O O Si O Si O Si Si O Si Si Si O O O O O O O O Si O O O O Si O O O O O O O O O O O O O O O O O O Hf Hf O O O O O O O O O Hf O O O O O O O O Hf O O O Hf O Hf O O Hf O Hf Hf Hf O O O Hf O O Hf Hf O O Hf O O Hf Hf O O O Hf Hf O O Hf Hf O Hf O O O O Hf Hf O O Hf O O O O Gd O O O Gd Gd O O O O Gd O O Gd Ba Ba Gd", "tags": "1011110001110111010111011010011010000100011100000101010010010000010101112111121121112221222121112212112211222222221122221121211112112121121212211111111111111111111", "positions_angstrom": [[3.633, 5.332, 10.865], [4.583, 10.281, 6.027], [5.68, 7.944, 10.857], [10.234, 10.578, 11.785], [5.761, 8.021, 14.9], [8.333, 4.17, 9.989], [7.96, 3.932, 8.413], [3.571, 0.845, 5.27], [2.392, 4.998, 7.532], [1.477, 2.765, 12.677], [5.884, 7.174, 9.454], [4.377, 6.158, 13.062], [2.43, 1.911, 5.786], [3.571, -0.042, 10.949], [4.24, 2.842, 10.401], [2.899, 0.528, 9.585], [4.439, 0.126, 7.63], [1.149, 3.309, 11.236], [9.932, 1.533, 7.286], [9.196, 5.134, 10.992], [9.605, 1.406, 11.048], [2.285, 9.799, 11.717], [4.771, 2.489, 8.808], [0.691, 9.304, 11.526], [4.856, 6.631, 11.545], [3.667, 1.329, 8.432], [3.136, 6.249, 9.646], [2.744, 3.464, 5.358], [8.448, 7.494, 6.584], [4.873, 8.307, 16.236], [4.68, 9.272, 10.79], [3.612, 7.319, 6.314], [0.258, 4.668, 11.121], [7.721, 10.218, 5.846], [0.664, 5.128, 5.666], [2.115, 6.365, 8.363], [6.062, 6.389, 8.053], [8.795, 2.236, 12.123], [2.249, 4.91, 5.907], [8.604, 1.15, 8.139], [9.87, 1.815, 5.682], [4.931, 4.26, 10.779], [0.341, 8.722, 10.019], [9.139, 6.702, 10.39], [9.361, 3.34, 5.344], [0.924, 1.578, 5.217], [7.606, 2.42, 7.954], [9.434, 7.773, 7.862], [8.337, 8.736, 5.544], [10.087, 7.469, 9.304], [4.711, 6.505, 7.193], [2.835, 0.217, 14.925], [7.852, 10.403, 7.458], [6.376, 9.475, 14.491], [9.651, 4.77, 6.088], [9.295, 4.494, 7.661], [0.667, 6.339, 8.958], [6.132, 10.405, 5.501], [3.072, 6.178, 5.258], [6.954, 8.232, 11.737], [4.128, 8.732, 5.728], [7.008, 7.414, 7.278], [8.808, 6.131, 5.754], [6.715, 4.896, 8.042], [2.352, 7.602, 7.324], [6.952, 6.912, 14.751], [8.712, 0.802, 5.102], [2.977, 5.586, 12.368], [2.51, 1.845, 7.414], [8.826, 0.859, 9.701], [4.447, 7.504, 13.939], [0.393, 2.193, 10.35], [8.596, 1.326, 23.726], [3.011, 6.526, 19.654], [8.494, 10.024, 19.742], [5.346, 2.161, 14.712], [10.331, 0.951, 15.763], [8.566, 3.076, 21.772], [1.893, 9.796, 17.933], [7.307, 8.519, 17.071], [0.911, 8.312, 23.8], [7.077, 6.203, 18.337], [6.794, 3.418, 18.971], [1.897, 4.859, 19.748], [4.72, 4.814, 22.256], [8.599, 8.318, 23.736], [8.563, 10.065, 21.78], [1.702, 6.802, 17.944], [5.84, 3.067, 21.96], [3.35, 1.318, 23.738], [8.569, 6.576, 21.77], [4.535, 1.329, 20.133], [0.596, 6.57, 21.97], [2.946, 3.093, 19.53], [4.51, 8.362, 20.065], [9.299, 5.15, 16.032], [3.351, 8.309, 23.726], [7.31, 6.567, 23.352], [4.415, 3.026, 17.967], [9.976, 4.822, 22.257], [6.765, 0.97, 16.873], [4.444, 6.576, 18.211], [7.304, 3.071, 23.352], [3.317, 6.547, 21.778], [8.45, 6.74, 19.687], [3.2, 10.091, 19.625], [9.976, 8.317, 22.269], [3.31, 10.071, 21.781], [3.311, 3.058, 21.772], [3.349, 4.805, 23.732], [9.976, 1.319, 22.264], [0.909, 1.32, 23.794], [0.906, 4.82, 23.79], [7.307, 10.069, 23.36], [5.645, 8.245, 18.235], [7.218, 8.46, 19.682], [0.588, 3.069, 21.974], [2.061, 10.065, 23.369], [6.16, 8.315, 23.784], [0.589, 10.067, 21.986], [8.572, 2.91, 19.673], [5.555, 4.836, 18.285], [6.155, 4.818, 23.781], [9.787, 1.239, 20.139], [8.596, 4.826, 23.723], [8.337, 6.809, 16.36], [5.802, 1.579, 18.532], [4.762, 10.186, 18.149], [7.321, 1.096, 19.696], [2.059, 6.561, 23.363], [0.66, 8.358, 18.581], [1.976, 8.332, 20.057], [4.719, 1.319, 22.262], [9.779, 8.32, 20.191], [6.157, 1.324, 23.785], [2.072, 1.257, 19.745], [4.442, 4.789, 20.084], [4.727, 8.313, 22.259], [4.519, 3.782, 15.25], [5.835, 10.068, 21.975], [9.597, 6.972, 18.049], [2.06, 3.065, 23.361], [5.842, 6.564, 21.961], [9.37, 4.868, 19.988], [5.826, 4.748, 16.356], [9.593, 9.864, 18.051], [0.346, 4.79, 17.841], [2.609, 3.676, 15.341], [0.31, 8.229, 12.66], [9.35, 8.136, 15.237], [4.9, 0.227, 15.658], [8.46, 10.171, 16.041], [9.541, 2.94, 18.02], [2.698, 3.669, 10.5], [5.109, 4.906, 13.697], [1.74, 3.074, 17.904], [8.608, 7.566, 12.985], [8.581, 5.406, 12.464], [4.263, 1.477, 11.345], [1.531, 1.922, 14.647], [7.912, 3.511, 14.146], [1.746, 8.5, 15.003], [0.532, 1.245, 18.04]]}, "run_times": ["melt and quench of 2 cells with the learned potential PET-MAD, 64 runs (163 atoms): 2,073 to 5,103 s each on 4 vCPUs (AMD EPYC, Intel Xeon).", "r²SCAN relaxation in VASP, 128 runs (163 atoms): 1,079 to 4,768 s each on 16 vCPUs (AMD EPYC, Intel Xeon).", "HSE06 single point in VASP, 4 runs (163 atoms): 1,829 to 2,457 s each on 16 vCPUs (AMD EPYC, Intel Xeon)."]}